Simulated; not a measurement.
{"formula": "Pt2Sc2O7", "space_group": "Fd-3m", "property": "core-level shift in X-ray photoemission", "of": {"line": "O 1s", "reference": "IrO₂, in space group 136"}, "method": {"name": "r²SCAN without spin–orbit coupling, with a core electron taken out of one atom in a supercell of 88 atoms, and the valence electrons relaxed (ΔSCF). Our own script subtracts the reference crystal's result", "program": "VASP 6.6.1, with our DFT code and pydefect 0.10.1 for a charged supercell's images", "known_error": "In our tests on 16 lines of oxides with a gap, 11 shifts were 0.4 to 1.5 eV above the measured ones, by 1.1 on average, and the others, which were Ti's and those of the narrow-gap Bi₂O₂Se, were up to 0.8 below them."}, "notes": ["The hole leaves the supercell charged. The screening part includes a correction of +0.31 eV for its periodic images, with the electrons' permittivity of 6.7 that our DFT code gives in r²SCAN.", "Counted from the valence band's top, as the known error's measurements of such crystals are too, a shift tells as much of that top as of the atom's charge. Counted from the Fermi level, as most spectra are, the line would lie higher by up to that top's real distance from the conduction band. The top is r²SCAN's, whose error differs between kinds of state, so a small shift between two crystals with unlike tops may be the functional's.", "The sites of O are numbered as the structure lists them, and a value without a site is the mean over its atoms.", "A positive shift is a higher binding energy than the reference's. The initial-state part is from the level's depth in the ground state, and the screening part is positive where the hole is screened less well than in the reference. Satellites, vibrations and surfaces are left out.", "The level's depth is from the crystal's own cell, and the screening part from two runs of the supercell with the same settings, with the hole and without. There the hole's atom is a species of its own, and the others may have softer PAW files.", "The reference was calculated at its measured structure.", "The remaining notes are on the crystal's structure and ground state.", "In our tests on compounds of Rh, Ir, Pd, Pt or Au with oxygen or a halogen, the gap in r²SCAN was typically 30 to 50% narrower than HSE06's, which may itself be too wide."], "values": {"binding_energy_from_the_valence_band_top_eV": 528.98, "binding_energy_shift_eV": -1.02, "initial_state_part_eV": -1.95, "screening_part_eV": 0.93, "binding_energy_from_the_valence_band_top_by_site_eV": {"O1": 528.41, "O2": 529.07}, "binding_energy_shift_by_site_eV": {"O1": -1.59, "O2": -0.93}, "initial_state_part_by_site_eV": {"O1": -2.87, "O2": -1.8}, "screening_part_by_site_eV": {"O1": 1.29, "O2": 0.87}, "counted_from": "the valence band's top", "reference_counted_from": "the Fermi level"}, "structure": {"origin_choice": 2, "cell": {"a": 9.86}, "sites": [["Pt", "16c", 0, 0, 0], ["Sc", "16d", 0.5, 0.5, 0.5], ["O", "8b", 0.375, 0.375, 0.375], ["O", "48f", 0.3486, 0.125, 0.125]], "relaxed_in": "r²SCAN", "starting_structure": "a calculated one from the Materials Project"}, "ground_state": {"method": "r²SCAN", "program": "our DFT code", "energy_above_hull_meV_per_atom": 0, "magnetic_order": "none"}, "run_times": {"this_property": ["Our DFT code, r²SCAN DFPT permittivity and Born charges with their ground state (22 atoms, 5×5×5 k-mesh, further k-points of its own for the field's response): 16 s on 16 vCPUs (AMD EPYC).", "pydefect, image-charge correction: 2 s on 4 vCPUs (AMD EPYC).", "Its runs, timed or not, include those on its reference."]}}